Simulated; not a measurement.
{"formula": "Cu2(SeH)Se", "space_group": "C2/m", "property": "orbital make-up of the electronic states", "method": {"name": "r²SCAN+rVV10, with Löwdin's projections of the states", "program": "our DFT code", "known_error": "In our tests on 61 crystals, our DFT code and VASP agreed within 0.05 eV on a centre and 1 point on a share nine times in ten, but another choice of orbitals often changes a share by 10 to 60% of itself, and typically moves a centre by 0.1 eV, or by 0.3 for an early metal's d and 0.7 for a metal's p."}, "notes": ["Our DFT code projects the states on free atoms' orbitals, made orthogonal by Löwdin's method, and our own script averages over energy, so counts and shares are approximate.", "A shell's centre is the mean energy of the middle 80% of its filled states, over all its element's atoms, and its marks are the means around their 10% and 90% points. Its count includes its share of the bonds, so a formally empty shell has one too.", "Energies are from the Fermi level, and states are counted down to −12 eV, or −17 for Se 4p. A shell may have gaps between its marks, so its centre is a mean and needn't be a level. Weight in a distant band can pull a mark far out, and the centre too.", "Densities of states are of both spins, and are converged to about 5%, except beside narrow peaks and in dips. Those at the Fermi level are averaged over about 0.1 eV, so beside a steep edge they take in its tail.", "The rest of the states lies in shells that aren't named, such as most elements' outer s, or in no orbital, as between the atoms. Most metals' empty p shells aren't projected on, so their neighbours' counts and shares take in part of that weight.", "These states are calculated without spin–orbit coupling, which would split Se 4p."], "caution": "The crystal's structure or ground state is in some doubt; see the notes after the results.", "structure": {"cell": {"a": 14.426, "b": 4, "c": 6.469, "beta": 114.24}, "sites": [["Cu", "4i", 0.0553, 0, 0.3825], ["Cu", "4i", 0.3102, 0, -0.0009], ["H", "4i", 0.2842, 0, 0.5126], ["Se", "4i", 0.1255, 0, 0.7868], ["Se", "4i", 0.3812, 0, 0.7156]], "relaxed_in": "r²SCAN+rVV10", "starting_structure": "a calculated one from the Alexandria database"}, "values": {"filled_shells": {"Cu 3d": {"electrons_per_atom": 9.7, "centre_eV": -2.5, "lower_mark_eV": -4.1, "upper_mark_eV": -1.2}, "H 1s": {"electrons_per_atom": 0.6, "centre_eV": -5.71, "lower_mark_eV": -6.7, "upper_mark_eV": -2.9}, "Se 4p": {"electrons_per_atom": 4.7, "centre_eV": -3.84, "lower_mark_eV": -6.1, "upper_mark_eV": -0.7}}, "states_at_the_fermi_level_per_eV_per_atom": 0.46, "mean_states_per_eV_per_atom_in_ranges_from_the_fermi_level": {"−1.5 to 0 eV": 0.63, "−0.3 to 0 eV": 0.51, "0 to 0.3 eV": 0.39, "0 to 1.5 eV": 0.13}, "shares_at_the_fermi_level_percent": {"Se 4p": 55, "Cu 3d": 41, "the rest": 4}, "states_at_the_fermi_level_per_eV_per_atom_of_its_element": {"Cu 3d": 0.48, "H 1s": 0.011, "Se 4p": 0.63}}, "ground_state": {"method": "r²SCAN+rVV10", "program": "our DFT code", "energy_above_hull_meV_per_atom": 31, "magnetic_order": "none"}, "notes_on_the_results": {"notes": ["Within 1.5 eV of the Fermi level the density of states, per eV and atom and averaged over about 0.1 eV, is highest (0.91) at the lower end of that range. Within 1.5 eV of the Fermi level it is lowest (0.000) at +1.40 eV.", "The remaining notes are on the crystal's structure and ground state.", "The crystal's relaxation moved far from the starting structure.", "The crystal's strongest bonds, judged by their lengths, formed layers before its relaxation, and now form a three-dimensional network."]}, "run_times": {"this_property": ["Our DFT code, r²SCAN+rVV10 single point with density of states (10 atoms, 486 k-points, 3,179-point k-mesh for the density of states): 96 s on 16 vCPUs (Intel Xeon)."]}}